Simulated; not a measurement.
{"material": "amorphous SiO₂/largely crystalline HfO₂ with an oxide layer of 75% Th and 25% B", "family": "dipole layers between amorphous silica and largely crystalline hafnia", "design": {"dopant": "B", "codopant": "Th", "share": 75}, "added_cations_1e14_per_cm2": {"B": 1.81, "Th": 5.44}, "method": "Learned potentials made this structure. NEP89 quenched the two films, and PET-MAD relaxed them, and then, with every mass set to 25 u, melted the middle of the stack at 5000 K, held it at 3200 K for 4.5 ps, cooled it to 1400 K in 9 ps and then to 100 K, and relaxed it. r²SCAN in our DFT code at 500 eV (PAW, Γ point, dipole correction) then relaxed it for up to 12 steps, towards 0.12 eV/Å. Atoms tagged 0 stayed where the potentials put them, and those tagged 2 moved as one body. The undoped stacks' and crystalline oxides' values were calculated beforehand in our DFT code, with the same PAW files. A threshold shift is the vacuum step of a blank, which is the same stack with a layer of HfO₂, less this stack's.", "check_against_measurements": {"summary": "This method missed its check against measured shifts twice. At first, against the stack with no layer, only three of La, Al, Y, Mg and Sc had the right sign, where four were asked. The blank was brought in after that, and Ti, Ta, Sr and three lanthanides were tried, the last with Y standing in for them in the melt. Differences between layers were then 0.32 V off (root mean square), where 0.25 was allowed and predicting no change gives 0.44. Against the blank, ten of the 11 shifts were too negative, and two of the three measured as positive weren't reproduced. The most negative shift was about twice the largest reported for it, and for the four new elements with negative measured shifts, differences were no better than predicting none. So the check supports a large change's direction, and not its size. Most measured doses are unknown, and two values are inferred from abstracts. The other elements, and the gap, thickness and energy, are unchecked.", "properties": {"threshold shift": {"bar": "missed, with differences between layers 0.32 V off, where 0.25 was allowed and predicting no change gives 0.44, and two of three measured positive shifts not reproduced", "least_change_taken_as_resolved": "0.75 V"}}}, "limits": "There is no silicon channel, gate metal or fixed charge, and the layer was put at the interface by hand. The potentials have no explicit long-range electrostatics. PET-MAD's energies favour large dipoles more than r²SCAN's do, so it probably exaggerates differences between layers. The slab's free faces can set its gap. The melt's height is fixed by an assumed volume for each oxide, which the added thickness mostly repeats.", "zero_of_the_shifts": "The blank only adds HfO₂ to HfO₂, which should shift nothing, yet its vacuum step lies 0.26 ± 0.05 V from that of the stack with no layer, for an unknown cause. So the zero of these shifts is unsure by about that much, and those from the blank were mostly more negative than the measured ones.", "cells": 128, "threshold_shift_V": {"mean": -0.376, "standard_error": 0.064}, "added_thickness_angstrom": {"mean": 2.928, "standard_error": 0.023}, "slab_gap_r2SCAN_plus_HSE06_opening_eV": {"mean": 5.113, "standard_error": 0.063}, "energy_per_cation_from_crystalline_oxide_eV": {"mean": 0.416, "standard_error": 0.032}, "single_cells_shifts_V": [0.34, -0.96, -0.08, -0.35, -0.33, 1.03, -0.3, 0.2, -0.45, -0.5, -0.66, -1.17, 1.05, -0.0, -0.28, 0.59, -2.02, -0.01, 0.14, 0.82, -0.18, 0.07, 0.22, 0.35, -0.06, 0.15, -0.22, -0.9, -0.62, -0.46, -0.25, -1.83, -1.52, -0.07, 0.11, -2.86, -0.7, 0.15, -1.34, -1.36, -0.21, 0.21, -0.42, -1.22, -0.14, 0.54, -0.4, -1.68, -1.52, -0.18, -0.45, -2.76, -0.58, -0.9, -0.44, 0.36, -0.92, -0.79, -0.45, -0.18, -0.34, -0.4, -0.26, -0.73, -0.55, 0.57, -0.92, -1.05, -0.34, 0.68, -0.24, -0.48, 0.74, -0.08, 0.7, -2.59, -0.27, 0.13, -1.37, 0.03, -1.08, -1.97, 0.05, -0.07, -1.11, -0.02, -1.77, -0.71, -0.5, -0.42, 0.33, -0.43, 0.6, 0.44, 0.03, 0.35, -1.26, 0.1, 0.07, -1.45, -0.27, -0.64, -0.34, -0.1, -0.24, -0.01, -0.1, -0.27, -0.48, -0.25, 0.2, -0.2, -1.42, -0.17, -0.34, 0.29, 0.1, 0.33, -0.12, -0.39, -0.8, -0.08, 0.04, -0.94, -0.41, -0.74, 0.62, 0.63], "report": "Means over 128 cells, each ± its standard error. Learned potentials melted, quenched and relaxed them, and r²SCAN relaxed their middles further.\nThreshold shift from the blank: −0.38 ± 0.06 V. Single cells scatter by 0.73 V, with quartiles of −0.71, −0.27 and +0.07 V.\nThat is a dipole of −0.14 ± 0.02 D for each added cation, counted positive where the hafnia's side is positive.\nFrom the stack with no layer, the shift would be −0.11 ± 0.07 V. The check against measurements didn't settle which zero is better.\nFormal ionic charges on the same atoms, with no electronic screening, would give −0.13 ± 0.30 V from the blank.\nIn 4 of the cells, HSE06 at fixed atoms moves the shift by +0.01 ± 0.01 V. That isn't included.\nNo measured shift was compared for B.\nNo measured shift was compared for Th.\nB: effective coordination number 3.0, with B–O bonds of 1.37 Å. Of its oxygens, 26% also bind Si and 43% Hf. Its depths have a standard deviation of 1.9 Å.\nTh: effective coordination number 5.6, with Th–O bonds of 2.33 Å. Of its oxygens, 36% also bind Si and 58% Hf. Its depths have a standard deviation of 2.0 Å.\nAgainst the stack with no layer, Si–O–Si bridges change by −2.2 ± 0.2 a cell, and oxygens on just one Si by +4.3 ± 0.3. Against the blank, whose HfO₂ itself opens about two bridges, they change by −0.1 ± 0.2 and +0.2 ± 0.3.\nThickness added to the stack with no layer: +2.93 ± 0.02 Å. The melt was held 2.96 Å taller, by an assumed 40.9 Å³ for each added cation with its oxygen, so this thickness mostly repeats an input.\nGap of the whole slab: 5.11 ± 0.06 eV, against 5.09 in the blank. It is r²SCAN's mean of 4.01 eV, plus the 1.10 eV that HSE06 adds in 4 of the cells.\nIn r²SCAN the highest filled state lies 94% on O, with 31% in the two unmelted outer layers. In r²SCAN the lowest empty state lies 44% on Hf, 42% on O, 10% on Th, with 62% in the two unmelted outer layers. A state's shares are as our DFT code divides it among the atoms, and another division would give other shares.\nEnergy to take in a cation from B₂O₃ (space group 152, relaxed in r²SCAN in VASP) and ThO₂ (space group 225, relaxed in r²SCAN in VASP): +0.42 ± 0.03 eV. It includes what the fast quench leaves in the glass.\nr²SCAN's root mean square force on the melted atoms was 0.21 eV/Å before it relaxed them. The largest force left in a cell has a median of 0.10 eV/Å, and is at most 3.09.", "run_times": ["melt and quench of 2 cells with the learned potential PET-MAD, 64 runs (167 atoms): 2,367 to 5,486 s each on 4 vCPUs (AMD EPYC, Intel Xeon).", "r²SCAN relaxation in our DFT code, 128 runs (167 atoms): 151 to 1,305 s each on 16 vCPUs (AMD EPYC, Intel Xeon).", "HSE06 single point in our DFT code, 4 runs (167 atoms): 779 to 1,494 s each on 16 vCPUs (AMD EPYC, Intel Xeon)."]}